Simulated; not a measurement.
{"formula": "GeO2", "space_group": "P4_2/mnm", "property": "point defect", "of": {"defect": "S on O's site"}, "method": {"name": "DD-RSH-CAM supercell at one k-point, with the atoms relaxed from where r²SCAN left them after a search in PBEsol, and corrected for its size, with r²SCAN's changes of energy in a larger supercell of 234 atoms", "program": "VASP 6.6.1, with our DFT code for the band gap and the permittivities, and pydefect 0.10.1 for the correction", "known_error": "This sort of defect wasn't checked systematically, but donors' levels deeper than 0.1 eV were 0.4 eV from measured ones on average, and anion vacancies' 0.2 eV; those tests had no larger supercell and no relaxation in the hybrid."}, "notes": ["Charges from +2 to −2 were calculated, in a supercell of 96 atoms whose images lie 10.5 Å apart. There, at one mean-value k-point, away from Γ, VASP relaxed 18 defect structures with PBEsol, and then, with r²SCAN, the best at each charge that the defect held. A relaxation stops, often at its first step in the second functional, once it is predicted to gain under 4 meV more in the first or 8 meV in the second, and that gain is counted. One that runs out of steps may have up to 50 meV left. The size correction (after Kumagai and Oba) uses a static permittivity of 10.4 to 14.1 by axis.", "An electron that might trap itself beside it wasn't sought. Only the nearest neighbours are listed, so longer bonds may be left out.", "In our tests on nine oxides of Zn, Cd or main-group metals, DD-RSH-CAM's gap was always wider than the measured one, by 0.7 eV on average. So this gap may be too wide, and levels may lie nearer one edge or both than is given.", "The remaining notes are on the crystal's structure and ground state.", "The gap in r²SCAN is typically 20 to 30% too narrow, by our tests."], "structure": {"cell": {"a": 4.411, "c": 2.87}, "sites": [["Ge", "2a", 0, 0, 0], ["O", "4f", 0.306, 0.306, 0]], "relaxed_in": "r²SCAN", "starting_structure": "a measured one from the Crystallography Open Database"}, "values": {"host_band_gap_eV": 5.2, "stable_charges": [2, 1, 0], "transition_levels": [{"charges": "+2/+1", "above_valence_band_eV": 2.01, "below_conduction_band_eV": 3.19}, {"charges": "+1/0", "above_valence_band_eV": 2.27, "below_conduction_band_eV": 2.93}], "capture_of_a_carrier": {"charge_before": 1, "captures": "electron", "zero_phonon_line_eV": 2.93, "relaxation_energy_eV": 0.91, "mean_phonon_energy_meV": 80, "huang_rhys_factor": 11.4, "classical_barrier_to_nonradiative_capture_eV": 1.12, "emission_peak_if_radiative_eV": 2.02, "emission_width_at_300_K_eV": 0.66}}, "ground_state": {"method": "r²SCAN", "program": "our DFT code", "energy_above_hull_meV_per_atom": 0, "magnetic_order": "none"}, "notes_on_the_results": {"notes": ["VASP then relaxed the perfect cell and three of the defect's structures in DD-RSH-CAM, on the same lattice. The perfect cell's atoms moved by up to 0.01 Å, which gained 0.09 eV, and the defect's structures were given the same moves beforehand. The valence-band top is the perfect cell's highest level, moved by r²SCAN's step from its k-point to the true top. The gap of 5.20 eV is DD-RSH-CAM's by our DFT code on r²SCAN's structure, plus the 0.07 eV by which relaxing widened it at the cell's k-point. DD-RSH-CAM's share of exact exchange falls from 100% at short range to 25% at long range, which is the inverse of the crystal's electronic permittivity, and is half way between at 0.3 Å.", "With r²SCAN, VASP also relaxed the states that are stable or nearly so in a larger supercell, of 234 atoms whose images lie 13.5 Å apart, and corrected them likewise. That changed their energies by −0.10 eV at +2, −0.06 eV at +1 and −0.11 eV at 0. DD-RSH-CAM wasn't run in that cell, and its energies at those charges are given the same changes.", "As the Fermi level rises through the gap, the defect's charge goes from +2 to +1, then 0. (+2/+1) lies 2.01 eV above the valence-band top and 3.19 eV below the conduction-band bottom. (+1/0) lies 2.27 eV above the valence-band top and 2.93 eV below the conduction-band bottom. No negative state was found to be stable in the gap.", "Counting from the valence-band top, the study from r²SCAN's energies, in HSE06's gap of 3.7 eV, has (+2/+1) at 0.62 eV; (+1/0) at 1.48 eV. That puts (+2/+1) 3.11 eV and (+1/0) 2.26 eV below HSE06's conduction-band bottom.", "At a charge of 0, it has 3 Ge at 2.11 Å, where O had 3 Ge at 1.87 to 1.92 Å. At a charge of +1, with one unpaired electron and 66% of the atoms' spin on one S, it has 3 Ge at 2.16 Å and 1 O at 2.58 Å, where O had 3 Ge at 1.87 to 1.92 Å and 1 O at 2.40 Å. At a charge of +2, it has 1 O at 1.61 Å, where O had 3 Ge at 1.87 to 1.92 Å, and lies 0.6 Å off the site.", "The defect's own relaxation in DD-RSH-CAM gained 0.18 eV at +2, 0.02 eV at +1 and 0.03 eV at 0.", "At a charge of +1 the defect can capture an electron from the conduction-band bottom, which frees 2.93 eV. The atoms then move, by 1.2 amu^½ Å in mass-weighted distance, and give 0.91 eV to phonons, so the emission peaks at 2.02 eV. Of that relaxation, 0.37 eV is the correction for the cell's size, mostly for the ions' polarisation beyond it. The motion and its forces are only those within the cell. By the forces that set off that motion, the phonons' mean energy is 80 meV, and so the Huang–Rhys factor is 11. That makes the band 0.63 eV wide at half its height in the cold, and 0.66 eV at 300 K. The two states' parabolas cross 1.1 eV up, which is the classical barrier to capture without light. Any error in DD-RSH-CAM's gap passes into these energies. Stiff modes rule the phonons' mean energy, so the Huang–Rhys factor is a lower bound. This hybrid's light wasn't checked against measurement."]}, "run_times": {"this_property": ["Our DFT code, r²SCAN DFPT permittivity and Born charges with their ground state (6 atoms, 250 k-points, 250-point k-mesh for the density and further k-points of its own for the field's response): 16 s on 4 vCPUs (Intel Xeon).", "Our DFT code, RPA@r²SCAN dielectric matrix at one q-point with its ground state (6 atoms, 8 k-points, 501 empty bands, 150 eV screening cutoff): 3 s on 4 vCPUs (AMD EPYC).", "Our DFT code, DD-RSH-CAM single point (6 atoms, 200 k-points): 9 s on 16 vCPUs (AMD EPYC).", "Our DFT code, r²SCAN single point (6 atoms, 160 k-points): 4 s on 4 vCPUs (AMD EPYC).", "Our DFT code, HSE06 single point (6 atoms, 200 k-points): 10 s on 16 vCPUs (AMD EPYC).", "Our DFT code, r²SCAN single point with band energies (6 atoms, 490 k-points, bands at 4 k-points): 6 s on 4 vCPUs (AMD EPYC).", "Our DFT code, r²SCAN DFPT Γ-point phonons, permittivity and Born charges with their ground state (6 atoms, 250 k-points, 250-point k-mesh for the density and further k-points of its own for the field's response): 24 s on 4 vCPUs (AMD EPYC).", "pydefect, finite-size charge corrections, 24 runs: 2 to 3 s each on 4 vCPUs (AMD EPYC), summing to 62 s.", "Its runs, timed or not, include those on the perfect crystal, and the semilocal search for the defect's structures."]}}